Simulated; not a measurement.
{"formula": "LaRh6Si3Sb", "space_group": "P-6m2", "property": "optical response and colour of a metal", "method": {"name": "r²SCAN", "program": "dft", "known_error": "In our tests on 21 metals, its reflectance near 633 nm missed the measured one by 4 percentage points in the median, but by 19 to 28 in copper, TiN and AuAl₂, and in an earlier test by 38 in VN."}, "notes": ["The spectrum is that of independent particles, without local fields or spin–orbit coupling. The free electrons' damping isn't calculated, but taken as 0.1 eV. The transitions between bands are smeared by 0.1 eV, and their lifetimes, which would smooth peaks and dips, are left out.", "A reflectance is a flat surface's at normal incidence, and the colour is that of its mirror reflection in daylight. They and ε are means over polarisations. The film is free-standing and has that mean ε, and the sunlight is AM1.5G. The sphere is far smaller than the wavelength, and a value for a range is a mean over photon energy.", "r²SCAN misplaces the f levels of La, so the transitions from or to them are unreliable.", "The lowest plasmon is taken as the first energy at which ε₁ rises through zero with an ε₂ under 2, or under 5 if that zero is sharp. The strongest peak of energy loss can lie far higher. Over 8 eV ε₁ often grazes zero, so the plasmon can be many eV wide, and another zero could have counted. Its energy hasn't been tested against measurement."], "values": {"unscreened_plasma_energy_of_free_electrons_eV": 3.36, "least_unscreened_plasma_energy_over_polarisations_eV": 3.01, "polarisation_of_plasmon_and_onset": "along c", "lowest_plasmon_eV": 17.72, "interband_onset_eV": null, "reflectance_percent": {"450 nm": 49, "550 nm": 51, "633 nm": 53, "650 nm": 53}, "permittivity_at_633_nm": {"ε1": 3.1, "ε2": 21}, "interband_ε2": {"0.5 eV": 24, "0.75 eV": 31, "1 eV": 24, "1.25 eV": 23, "1.5 eV": 31, "2 eV": 21, "3 eV": 14, "5 eV": 8.9}, "colour_CIELAB": {"L*": 76, "a*": 2, "b*": 2, "C*": 3}, "sunlight_absorbed_by_an_opaque_piece_percent": 47, "daylight_through_a_10_nm_film_percent": 24, "width_of_hyperbolic_range_eV": 0.0, "absorption_of_a_small_sphere_in_water_um2_per_um3": {"400 to 700 nm": 14, "700 to 1350 nm": 4.3}, "mean_interband_ε2_from_800_to_2500_nm": 27}, "structure": {"cell": {"a": 7.204, "c": 3.863}, "sites": [["La", "1a", 0, 0, 0], ["Rh", "3j", 0.5391, 0.4609, 0], ["Rh", "3k", 0.1913, 0.8087, 0.5], ["Si", "3k", 0.797, 0.203, 0.5], ["Sb", "1c", "1/3", "2/3", 0]], "relaxed_in": "r²SCAN", "starting_structure": "a calculated one from the Open Quantum Materials Database"}, "ground_state": {"method": "r²SCAN", "program": "dft", "energy_above_hull_meV_per_atom": 76, "magnetic_order": "none"}, "notes_on_the_results": {"notes": ["The free electrons' plasma energy is 3.36 eV (3.0 across c and 4.0 along c). The plasmon is given for light polarised along c, where the crystal conducts best. That polarisation's ε₁ first rises through zero at 0.92 eV, but with an ε₂ of 11 that is too damped to count as a plasmon. The lowest zero that is sharp, or has little loss, is the plasmon at 17.72 eV.", "Up to 8 eV, the mean ε₂ of the transitions between bands has local peaks of 33 at 0.7 eV and 31 at 1.5 eV. For light polarised along c, the ε₂ of the transitions between bands is already over 1 at 0.3 eV, the lowest energy that is looked at, so no onset is given. A clear window, in which it stays under 1 just above the plasmon, is looked for only where the plasmon lies under 5 eV.", "At 633 nm, depending on the polarisation, it reflects 54% across c and 51% along c, a contrast of 3 points.", "The absorption of a small sphere of it in water has no strong, clear peak between 0.5 and 5 eV, but rises to 48 μm² per μm³ by 5 eV. The sphere's plasmon needs ε₁ near −3.5 and a small ε₂.", "From 4.30 eV to 6.39 eV, ε₁ is negative for one polarisation and positive for another, and that is the widest of several such stretches. But to count as hyperbolic it has to be larger in size than ε₂ in both, and no such range is 0.05 eV wide. Within that stretch it comes nearest at 4.88 eV, where ε is 2.3 + 8.8i across c and −2.8 + 11i along c."]}, "run_times": {"this_property": ["r²SCAN single point with independent-particle optics (11 atoms, 396 k-points, 168 bands, k·p interpolation between the k-points): 1.9 min on 4 vCPUs (AMD EPYC)."]}}